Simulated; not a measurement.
{"formula": "HfNi2Ga5", "space_group": "I4/mmm", "property": "orbital make-up of the electronic states", "method": {"name": "r²SCAN, with Löwdin's projections of the states", "program": "our DFT code", "known_error": "In our tests on 61 crystals, our DFT code and VASP agreed within 0.05 eV on a centre and 1 point on a share nine times in ten, but another choice of orbitals often changes a share by 10 to 60% of itself, and typically moves a centre by 0.1 eV, or by 0.3 for an early metal's d and 0.7 for a metal's p."}, "notes": ["Our DFT code projects the states on free atoms' orbitals, made orthogonal by Löwdin's method, and our own script averages over energy, so counts and shares are approximate.", "A shell's centre is the mean energy of the middle 80% of its filled states, over all its element's atoms, and its marks are the means around their 10% and 90% points. Its count includes its share of the bonds, so a formally empty shell has one too.", "Energies are from the Fermi level, and states are counted down to −12 eV, or −17 for Hf 5d, Ga 4s and Ga 4p. A shell may have gaps between its marks, so its centre is a mean and needn't be a level. Weight in a distant band can pull a mark far out, and the centre too.", "Densities of states are of both spins, and are converged to about 5%, except beside narrow peaks and in dips. Those at the Fermi level are averaged over about 0.1 eV, so beside a steep edge they take in its tail.", "The rest of the states lies in shells that aren't named, such as most elements' outer s, or in no orbital, as between the atoms. Most metals' empty p shells aren't projected on, so their neighbours' counts and shares take in part of that weight.", "These states are calculated without spin–orbit coupling, which would split Hf 5d."], "structure": {"cell": {"a": 3.961, "c": 14.601}, "sites": [["Hf", "2a", 0, 0, 0], ["Ni", "4e", 0, 0, 0.238], ["Ga", "2b", 0, 0, 0.5], ["Ga", "8g", 0, 0.5, 0.1462]], "relaxed_in": "r²SCAN", "starting_structure": "a calculated one from the Alexandria database"}, "values": {"filled_shells": {"Hf 5d": {"electrons_per_atom": 3.4, "centre_eV": -2.88, "lower_mark_eV": -7.3, "upper_mark_eV": -0.6}, "Ni 3d": {"electrons_per_atom": 8.9, "centre_eV": -2.24, "lower_mark_eV": -3.9, "upper_mark_eV": -1.0}, "Ga 4s": {"electrons_per_atom": 1.0, "centre_eV": -7.23, "lower_mark_eV": -10.7, "upper_mark_eV": -3.1}, "Ga 4p": {"electrons_per_atom": 2.2, "centre_eV": -4.42, "lower_mark_eV": -9.3, "upper_mark_eV": -1.2}}, "states_at_the_fermi_level_per_eV_per_atom": 0.3, "mean_states_per_eV_per_atom_in_ranges_from_the_fermi_level": {"−1.5 to 0 eV": 0.48, "−0.3 to 0 eV": 0.37, "0 to 0.3 eV": 0.23, "0 to 1.5 eV": 0.27}, "shares_at_the_fermi_level_percent": {"Ni 3d": 37, "Ga 4p": 32, "Hf 5d": 22, "Ga 4s": 6, "the rest": 4}, "states_at_the_fermi_level_per_eV_per_atom_of_its_element": {"Hf 5d": 0.53, "Ni 3d": 0.45, "Ga 4s": 0.027, "Ga 4p": 0.15}}, "ground_state": {"method": "r²SCAN", "program": "our DFT code", "energy_above_hull_meV_per_atom": 46, "magnetic_order": "none"}, "notes_on_the_results": {"notes": ["Within 1.5 eV of the Fermi level the density of states, per eV and atom and averaged over about 0.1 eV, is highest (0.88) at the lower end of that range. Within 1.5 eV of the Fermi level it is lowest (0.18) at +0.30 eV."]}, "run_times": {"this_property": ["Our DFT code, r²SCAN single point with density of states (8 atoms, 9×9×9 k-mesh, 17×17×17 k-mesh for the density of states): 22 s on 16 vCPUs (AMD EPYC)."]}}